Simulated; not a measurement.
{"formula": "Ba2Pt6SnSb", "space_group": "C2/m", "property": "optical response and colour of a metal", "method": {"name": "r²SCAN", "program": "dft", "known_error": "In our tests on 21 metals, its reflectance near 633 nm missed the measured one by 4 percentage points in the median, but by 19 to 28 in copper, TiN and AuAl₂, and in an earlier test by 38 in VN."}, "notes": ["The spectrum is that of independent particles, without local fields or spin–orbit coupling. The free electrons' damping isn't calculated, but taken as 0.1 eV. The transitions between bands are smeared by 0.1 eV, and their lifetimes, which would smooth peaks and dips, are left out.", "A reflectance is a flat surface's at normal incidence, and the colour is that of its mirror reflection in daylight. They and ε are means over polarisations. The film is free-standing and has that mean ε, and the sunlight is AM1.5G. The sphere is far smaller than the wavelength, and a value for a range is a mean over photon energy.", "The lowest plasmon is taken as the first energy at which ε₁ rises through zero with an ε₂ under 2, or under 5 if that zero is sharp. The strongest peak of energy loss can lie far higher. Over 8 eV ε₁ often grazes zero, so the plasmon can be many eV wide, and another zero could have counted. Its energy hasn't been tested against measurement."], "structure": {"cell": {"a": 13.009, "b": 5.677, "c": 8.837, "beta": 132.48}, "sites": [["Ba", "4i", 0.251, 0, 0.8043], ["Pt", "4i", 0.2489, 0, 0.3829], ["Pt", "8j", 0.0333, 0.2469, 0.2859], ["Sn", "2a", 0, 0, 0], ["Sb", "2d", 0, 0.5, 0.5]], "relaxed_in": "r²SCAN", "starting_structure": "a calculated one from the Alexandria database"}, "values": {"unscreened_plasma_energy_of_free_electrons_eV": 3.2, "least_unscreened_plasma_energy_over_polarisations_eV": 2.43, "polarisation_of_plasmon_and_onset": "in the direction in which the crystal conducts best", "lowest_plasmon_eV": 10.97, "interband_onset_eV": null, "reflectance_percent": {"450 nm": 53, "550 nm": 54, "633 nm": 54, "650 nm": 54}, "permittivity_at_633_nm": {"ε1": -0.62, "ε2": 20}, "interband_ε2": {"0.5 eV": 41, "0.75 eV": 32, "1 eV": 30, "1.25 eV": 25, "1.5 eV": 23, "2 eV": 19, "3 eV": 9.3, "5 eV": 5.5}, "plasmonic_quality_−ε1/ε2_at_633_nm": 0.03, "colour_CIELAB": {"L*": 79, "a*": 0, "b*": 2, "C*": 2}, "sunlight_absorbed_by_an_opaque_piece_percent": 44, "daylight_through_a_10_nm_film_percent": 25, "width_of_hyperbolic_range_eV": 0.0, "absorption_of_a_small_sphere_in_water_um2_per_um3": {"400 to 700 nm": 20, "700 to 1350 nm": 5.6}, "mean_interband_ε2_from_800_to_2500_nm": 29}, "ground_state": {"method": "r²SCAN", "program": "dft", "energy_above_hull_meV_per_atom": 38, "magnetic_order": "none"}, "notes_on_the_results": {"notes": ["The free electrons' plasma energy is 3.20 eV (3.6 along b, 3.5 at 7° from a and 2.4 nearly perpendicular to the ab plane). The plasmon is given for light polarised in the direction in which the crystal conducts best. That polarisation's ε₁ first rises through zero at 4.30 eV, but with an ε₂ of 5.1 that is too damped to count as a plasmon. The lowest zero that is sharp, or has little loss, is the plasmon at 10.97 eV.", "For light polarised in the direction in which the crystal conducts best, the ε₂ of the transitions between bands is already over 1 at 0.3 eV, the lowest energy that is looked at, so no onset is given. A clear window, in which it stays under 1 just above the plasmon, is looked for only where the plasmon lies under 5 eV.", "At 633 nm, by axis, ε is −3.0 + 18i along b, −2.5 + 19i at 12° from c and 3.6 + 21i at 55° from a. Depending on the polarisation, the reflectance runs from 52 to 56%, a contrast of 3 points by the unrounded values.", "The absorption of a small sphere of it in water has no strong, clear peak between 0.5 and 5 eV, but rises to 71 μm² per μm³ by 5 eV. The sphere's plasmon needs ε₁ near −3.5 and a small ε₂.", "From 0.46 eV to 2.11 eV, ε₁ is negative for one polarisation and positive for another, and that is the widest of several such stretches. But to count as hyperbolic it has to be larger in size than ε₂ in both, and no such range is 0.05 eV wide. Within that stretch it comes nearest at 0.67 eV, where ε is −18 + 34i along b and 14 + 34i perpendicular to the ab plane."]}, "run_times": {"this_property": ["r²SCAN single point with independent-particle optics (10 atoms, 256 k-points, 128-point k-mesh for the optics, 188 bands, k·p interpolation between the k-points): 45 s on 16 vCPUs (AMD EPYC)."]}}